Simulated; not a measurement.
{"formula": "C15H19NO", "space_group": "P-1", "property": "refractive index and optical absorption", "method": {"name": "r²SCAN+rVV10 by independent particles, moved to HSE06's gap, without excitons, local fields, phonons or spin–orbit coupling", "program": "dft", "known_error": "In our tests on three crystals of molecules or rare-gas atoms the refractive index was 6 to 9% too high, partly because their relaxed cells are denser than the measured ones."}, "notes": ["Local fields, which are strong in a molecule or a molecular ion, would lower the index most along its bonds, and can halve the birefringence, though they hardly changed a carbonate's.", "The onsets rest on HSE06's gap, which is too narrow in such crystals, and leave out excitons, which lower a real edge and so take back much of that error, or reverse it. In our two tests, that gap lay 0.3 and 0.4 eV above the measured edge of absorption.", "Coordinates of k are in the reciprocal axes of the conventional cell.", "The remaining notes are on the crystal's structure and ground state.", "In a crystal of molecules, the gap in r²SCAN+rVV10 was typically 35 to 45% narrower than by G₀W₀ in our tests."], "structure": {"cell": {"a": 6.769, "b": 7.284, "c": 14.163, "alpha": 98.99, "beta": 92.55, "gamma": 117.08}, "sites": [["C", "2i", -0.0148, 0.2453, 0.0231], ["C", "2i", 0.0163, 0.2531, 0.2676], ["C", "2i", 0.0841, 0.4105, 0.2015], ["C", "2i", 0.1011, 0.5259, 0.8111], ["C", "2i", 0.0938, 0.3128, 0.3619], ["C", "2i", 0.1106, 0.2989, 0.1076], ["C", "2i", 0.1624, 0.3164, 0.5195], ["C", "2i", 0.2414, 0.529, 0.4093], ["C", "2i", 0.2823, 0.535, 0.5045], ["C", "2i", 0.3148, 0.696, 0.3513], ["C", "2i", 0.316, 0.6049, 0.246], ["C", "2i", 0.3509, 0.9321, 0.1966], ["C", "2i", 0.3979, 0.7716, 0.1849], ["C", "2i", 0.4196, 0.7165, 0.5835], ["C", "2i", 0.4605, 0.2508, 0.8901], ["H", "2i", 0.0347, 0.9709, 0.5806], ["H", "2i", 0.0135, 0.1581, 0.9606], ["H", "2i", 0.0669, 0.4249, 0.864], ["H", "2i", 0.1046, 0.9087, 0.7635], ["H", "2i", 0.1165, 0.4435, 0.7428], ["H", "2i", 0.1485, 0.714, 0.9873], ["H", "2i", 0.2017, 0.7662, 0.3554], ["H", "2i", 0.262, 0.6658, 0.836], ["H", "2i", 0.2434, 0.2542, 0.1131], ["H", "2i", 0.2502, 0.954, 0.2503], ["H", "2i", 0.318, 0.7771, 0.6215], ["H", "2i", 0.3196, 0.2652, 0.8574], ["H", "2i", 0.3941, 0.1164, 0.9259], ["H", "2i", 0.4117, 0.0476, 0.1509], ["H", "2i", 0.4359, 0.542, 0.2475], ["H", "2i", 0.444, 0.6058, 0.0552], ["H", "2i", 0.4824, 0.822, 0.3809], ["H", "2i", 0.5, 0.6705, 0.637], ["H", "2i", 0.4517, 0.1546, 0.444], ["O", "2i", 0.1651, 0.2525, 0.5955], ["N", "2i", 0.047, 0.191, 0.4323]], "relaxed_in": "r²SCAN+rVV10", "starting_structure": "a measured one from the Crystallography Open Database"}, "values": {"refractive_index_at_long_wavelengths": 1.76, "electronic_permittivity": 3.12, "refractive_index_at_589_nm": 1.82, "refractive_index_at_589_nm_by_polarisation": {"at 18° from a": 1.61, "at 16° from b": 1.72, "at 17° from c": 2.14}, "birefringence_at_long_wavelengths": 0.399, "birefringence_at_589_nm": 0.523, "abbe_number": 14, "onset_of_direct_absorption_at_1_per_μm_eV": 3.55, "onset_above_band_gap_eV": 0.19, "onset_of_direct_absorption_at_10_per_μm_eV": 3.56, "direct_absorption_at_589_nm_per_μm": 0, "efficiency_of_an_ideal_solar_cell_0.5_μm_thick_by_direct_absorption_percent": 0.9}, "ground_state": {"method": "r²SCAN+rVV10", "program": "dft", "energy_above_hull_meV_per_atom": 155, "magnetic_order": "none"}, "notes_on_the_results": {"notes": ["Every transition is moved up by 0.76 eV, which makes the least direct gap 3.55 eV, as in HSE06. The band gap in HSE06 is 3.36 eV, and without phonons nothing is absorbed between the two.", "The transition across r²SCAN+rVV10's least direct gap, at a point near k = (0.22, 0.07, 0.21), is weak: its Kane energy 2|p|²/m is 0.52 eV, as a mean over polarisations. The first transition at that point whose mean Kane energy is 1 eV or more lies 0.36 eV higher. But absorption is strong just above that gap, so the transition across the least direct gap doesn't describe the edge.", "Some polarisation reaches 1 per μm at 3.55 eV, and at 4.17 eV all of them do, a spread of 0.62 eV. The first polarisation lies at 31° from c and the last at 33° from a, 74° apart. In between, the strongest absorption falls back to 0.38 per μm, at 3.68 eV.", "Up to 11 eV, the mean ε₂, smoothed by 0.1 eV, has peaks of 5.7 at 3.9 eV, 2.1 at 6.4 eV and 1.9 at 8.0 eV.", "The mean indices, the absorption, its onsets and the efficiency are from n and k averaged over the three principal polarisations, whose permittivities are the eigenvalues of the complex tensor. The electronic permittivity is the mean of those eigenvalues in the static limit, and so needn't be the mean index squared.", "The remaining notes are on the crystal's structure and ground state.", "Its volume ends 7% smaller than in the measured structure from which it began. The calculation leaves out thermal and zero-point expansion."]}, "run_times": {"this_property": ["HSE06 single point with band energies (72 atoms, 18 k-points, bands at 7 k-points): 34 s on 32 vCPUs (Intel Xeon).", "r²SCAN+rVV10 single point with independent-particle optics (72 atoms, 32 k-points, 16-point k-mesh for the optics, 249 bands, k·p interpolation between the k-points): 63 s on 16 vCPUs (Intel Xeon).", "r²SCAN+rVV10 single point with independent-particle optics (72 atoms, 32 k-points, 1 k-point for the optics, 97 empty bands): 47 s on 16 vCPUs (Intel Xeon).", "Together these used 47 vCPU-minutes."]}}